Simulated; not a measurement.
{"formula": "La2Al2Ge3", "space_group": "C2/m", "property": "orbital make-up of the electronic states", "method": {"name": "r²SCAN, with Löwdin's projections of the states", "program": "our DFT code", "known_error": "In our tests on 61 crystals, our DFT code and VASP agreed within 0.05 eV on a centre and 1 point on a share nine times in ten, but another choice of orbitals often changes a share by 10 to 60% of itself, and typically moves a centre by 0.1 eV, or by 0.3 for an early metal's d and 0.7 for a metal's p."}, "notes": ["Our DFT code projects the states on free atoms' orbitals, made orthogonal by Löwdin's method, and our own script averages over energy, so counts and shares are approximate.", "A shell's centre is the mean energy of the middle 80% of its filled states, over all its element's atoms, and its marks are the means around their 10% and 90% points. Its count includes its share of the bonds, so a formally empty shell has one too.", "Energies are from the Fermi level, and states are counted down to −12 eV, or −17 for La 5d, Al 3p, Ge 4s and Ge 4p. A shell may have gaps between its marks, so its centre is a mean and needn't be a level. Weight in a distant band can pull a mark far out, and the centre too.", "Densities of states are of both spins, and are converged to about 5%, except beside narrow peaks and in dips. Those at the Fermi level are averaged over about 0.1 eV, so beside a steep edge they take in its tail.", "The rest of the states lies in shells that aren't named, such as most elements' outer s, or in no orbital, as between the atoms. Most metals' empty p shells aren't projected on, so their neighbours' counts and shares take in part of that weight.", "The d shell of La is wide enough to take in part of the neighbours' states, so its weight in the filled states and at the Fermi level can be too high.", "The f shell of La is empty in the free atom, so its count is mixed in from other states, and its weight in the filled states and at the Fermi level depends much on the projection."], "values": {"filled_shells": {"La 5d": {"electrons_per_atom": 2.1, "centre_eV": -2.66, "lower_mark_eV": -7.7, "upper_mark_eV": -0.5}, "La 4f": {"electrons_per_atom": 0.2, "centre_eV": -1.8, "lower_mark_eV": -5.2, "upper_mark_eV": -0.2}, "Al 3p": {"electrons_per_atom": 1.8, "centre_eV": -4.51, "lower_mark_eV": -9.7, "upper_mark_eV": -1.7}, "Ge 4s": {"electrons_per_atom": 1.3, "centre_eV": -8.82, "lower_mark_eV": -10.5, "upper_mark_eV": -4.5}, "Ge 4p": {"electrons_per_atom": 3.0, "centre_eV": -2.86, "lower_mark_eV": -5.7, "upper_mark_eV": -1.2}}, "states_at_the_fermi_level_per_eV_per_atom": 0.5, "mean_states_per_eV_per_atom_in_ranges_from_the_fermi_level": {"−1.5 to 0 eV": 0.3, "−0.3 to 0 eV": 0.37, "0 to 0.3 eV": 0.51, "0 to 1.5 eV": 0.67}, "shares_at_the_fermi_level_percent": {"La 5d": 53, "Ge 4p": 19, "Al 3p": 10, "La 4f": 6, "Ge 4s": 3, "the rest": 8}, "states_at_the_fermi_level_per_eV_per_atom_of_its_element": {"La 5d": 0.92, "La 4f": 0.11, "Al 3p": 0.18, "Ge 4s": 0.034, "Ge 4p": 0.22}}, "structure": {"cell": {"a": 16.098, "b": 4.298, "c": 12.003, "beta": 126.36}, "sites": [["La", "4i", 0.1023, 0, 0.447], ["La", "4i", 0.2324, 0, 0.8387], ["Al", "4i", 0.0887, 0, 0.1522], ["Al", "4i", 0.4536, 0, 0.1863], ["Ge", "4i", 0.1076, 0, 0.9564], ["Ge", "4i", 0.3459, 0, 0.7001], ["Ge", "4i", 0.4215, 0, 0.3738]], "relaxed_in": "r²SCAN", "starting_structure": "a calculated one from the Alexandria database"}, "ground_state": {"method": "r²SCAN", "program": "our DFT code", "energy_above_hull_meV_per_atom": 17, "magnetic_order": "none"}, "notes_on_the_results": {"notes": ["Within 1.5 eV of the Fermi level the density of states, per eV and atom and averaged over about 0.1 eV, is highest (1.32) at the upper end of that range. Within 1.5 eV of the Fermi level it is lowest (0.090) at −0.55 eV."]}, "run_times": {"this_property": ["Our DFT code, r²SCAN single point with density of states (14 atoms, 9×9×9 k-mesh, 16×16×16 k-mesh for the density of states): 4.0 min on 16 vCPUs (AMD EPYC)."]}}